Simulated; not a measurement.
{"formula": "Li4SeO5", "space_group": "C2/c", "property": "point defect", "of": {"defect": "Ca on Li's site", "site": ["Li", "8f", 0.1063, 0.1717, 0.4432]}, "method": {"name": "HSE06 supercell at one k-point, with the atoms held where r²SCAN left them after a search in PBEsol, and corrected for its size", "program": "VASP 6.6.1, with our DFT code for the band gap and the permittivities, and pydefect 0.10.1 for the correction"}, "notes": ["Charges from +1 to −1 were calculated, in a supercell of 80 atoms whose images lie 9.7 Å apart. There, at one mean-value k-point, away from Γ, VASP relaxed twelve defect structures with PBEsol, and then, with r²SCAN, the best at each charge that the defect held. A relaxation stops, often at its first step in the second functional, once it is predicted to gain under 4 meV more in the first or 8 meV in the second, and that gain is counted. One that runs out of steps may have up to 50 meV left. The size correction (after Kumagai and Oba) uses a static permittivity of 5.8 to 12.8 by axis. Of two sites it is on the one that is lowest at a charge of +1, by 0.42 eV in PBEsol. Its other charges were started only there, and on another site its levels may differ.", "This Ca has its usual valence at a charge of +1, so at −1 the last electrons may be trapped on the host's atoms beside it. Only the nearest neighbours are listed, so longer bonds may be left out.", "The remaining notes are on the crystal's structure and ground state.", "The gap in r²SCAN is typically 20 to 30% too narrow, by our tests."], "caution": "Some of these results are doubtful; see the notes after them.", "values": {"host_band_gap_eV": 4.81, "stable_charges": null, "transition_levels": [{"charges": "+1/-1", "above_valence_band_eV": null, "below_conduction_band_eV": null}]}, "structure": {"cell": {"a": 8.692, "b": 5.725, "c": 7.797, "beta": 98.22}, "sites": [["Li", "8f", 0.1063, 0.1717, 0.4432], ["Li", "8f", 0.1984, 0.3354, 0.1464], ["Se", "4e", 0, 0.6714, 0.25], ["O", "4e", 0, 0.3711, 0.25], ["O", "8f", 0.0889, 0.1785, 0.9265], ["O", "8f", 0.178, 0.3288, 0.6596]], "relaxed_in": "r²SCAN", "starting_structure": "a calculated one from the Materials Project"}, "ground_state": {"method": "r²SCAN", "program": "our DFT code", "energy_above_hull_meV_per_atom": 0, "magnetic_order": "none"}, "notes_on_the_results": {"notes": ["VASP then ran HSE06 on three of the defect's structures and on the perfect cell, with the atoms held. Those are the states that were stable in r²SCAN or might become so, and the hybrid hasn't tested any other charge. The valence-band top is the perfect cell's highest level, moved by r²SCAN's step from its k-point to the true top, and the gap of 4.8 eV is HSE06's by our DFT code.", "The study in r²SCAN has these doubts. At a charge of −1, but for the move of the conduction-band bottom to HSE06's, electrons are bound hardly more deeply than in the perfect crystal, if at all, and may lie on the host. So that charge isn't counted. Whether a charge more negative than +1 is stable isn't known, since that turns on an energy that this method can't give. The hybrid ran only on its structures, so a level beside a charge of −1 isn't settled here either.", "As the Fermi level rises through the gap, the defect's charge seems to go from +1 to −1. (+1/−1) isn't settled, and came out 3.78 eV above the valence-band top and 1.02 eV below the conduction-band bottom. It takes more than one electron at once (negative U), and there the charge 0 lies 0.16 eV higher.", "Counting from the valence-band top, the study from r²SCAN's energies, in the same gap, has (+1/−1) at 3.62 eV. Not all of that study's levels are settled.", "At a charge of +1, it has 5 O at 2.15 to 2.25 Å, where Li had 5 O at 1.93 to 2.14 Å. At a charge of −1, it has 5 O at 2.11 to 2.27 Å, where Li had 5 O at 1.93 to 2.14 Å, and one O atom has moved 0.7 Å off its site.", "HSE06 often makes so wide a gap too narrow, by a few tenths of an eV or, in the widest, by over 2 eV, so levels may lie further from one edge or both than is given, and one just inside the true gap may be missed.", "The remaining notes are on the crystal's structure and ground state.", "Learned potentials relaxed some other structures of this formula and put them higher, and DFT didn't calculate them, so one may still be lower."], "on_the_method": {"known_error": "Twenty donors' levels were 0.13 eV from measured ones on average, but the eight deeper than 0.1 eV were 0.3 off and the worst 1.2."}}, "run_times": {"this_property": ["Our DFT code, r²SCAN single point (20 atoms, 48 k-points): 14 s on 4 vCPUs (Intel Xeon Platinum 8175M).", "Our DFT code, HSE06 single point with band energies (20 atoms, 30 k-points, bands at 2 k-points): 23 s on 16 vCPUs (AMD EPYC).", "Our DFT code, r²SCAN single point with band energies (20 atoms, 108 k-points, bands at 4 k-points): 7 s on 4 vCPUs (AMD EPYC).", "Our DFT code, r²SCAN DFPT Γ-point phonons, permittivity and Born charges with their ground state (20 atoms, 48 k-points, further k-points of its own for the field's response): 25 s on 16 vCPUs (AMD EPYC).", "pydefect, finite-size charge corrections, 13 runs: 2 to 3 s each on 4 vCPUs (AMD EPYC), summing to 32 s.", "Its runs, timed or not, include those on the perfect crystal, and the semilocal search for the defect's structures."]}}